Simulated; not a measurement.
{"formula": "CoIn2Se4", "space_group": "I-4", "property": "altermagnetism and spin splitting", "method": {"name": "r²SCAN+rVV10", "program": "dft", "known_error": "Its classing of a given order agreed with a second analysis for all 137 antiferromagnets in our tests, so it is as sure as the calculated order and structure."}, "notes": ["These values belong to the calculated collinear order, which may well not be the real one, and another order would have others.", "In the calculated order, spins are opposed in half of the Co–Co pairs at 5.68 Å and in half at 7.01 Å. The real crystal's pattern can be another.", "The remaining notes are on the crystal's structure and ground state.", "Without a U, the gap in r²SCAN+rVV10 of a compound with moments on an open d shell can be several times too narrow.", "r²SCAN+rVV10 can choose the wrong magnetic order, or give one to a crystal that really has none."], "values": {"is_altermagnet": false, "largest_spin_moment_within_a_sphere_μB": 2.35}, "structure": {"cell": {"a": 5.678, "c": 11.494}, "sites": [["Co", "2a", 0, 0, 0], ["In", "2b", 0, 0, 0.5], ["In", "2c", 0, 0.5, 0.25], ["Se", "8g", 0.2111, 0.2591, 0.8704]], "relaxed_in": "r²SCAN+rVV10", "starting_structure": "a calculated one from the Alexandria database"}, "ground_state": {"method": "r²SCAN+rVV10", "program": "dft", "energy_above_hull_meV_per_atom": 0, "magnetic_order": "antiferromagnetic"}, "notes_on_the_results": {"notes": ["It isn't an altermagnet, since a translation takes one spin's atoms to the other's, which makes the two spins' bands the same at every k-point. None of the orders that were searched is one."]}}